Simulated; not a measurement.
{"formula": "Na3Tl2I5", "space_group": "R-3m", "property": "Bader charges", "method": {"name": "r²SCAN+rVV10, with Bader's analysis of the density", "program": "our DFT code", "known_error": "In our tests on over 100 crystals, our DFT code's and VASP's mean charges of an element differed by 0.01 e in the median, and by about 0.3 e at most, in perchlorates, where our DFT code's match a calculation with all the electrons."}, "notes": ["Sites are numbered by element in the order of the structure's list, and are given only where an element's atoms differ by 0.05 e or more.", "A Bader charge is not an oxidation state: in a salt it's usually smaller, and in an alloy it also counts how the atoms share the space.", "Our own script averages the atoms' charges, and gives any maximum of the density on a bond between two like atoms of a non-metal or metalloid to those atoms.", "The values leave out spin–orbit coupling.", "The remaining notes are on the crystal's structure and ground state.", "Without spin–orbit coupling, the gap in r²SCAN+rVV10 of a halide of Tl or Pb is typically about 10% too narrow.", "With spin–orbit coupling a gap in r²SCAN+rVV10 is usually too narrow, so it needn't be nearer the real one than the gap without."], "structure": {"cell": {"a": 4.622, "c": 58.963}, "sites": [["Na", "3a", 0, 0, 0], ["Na", "6c", 0, 0, 0.1974], ["Tl", "6c", 0, 0, 0.4013], ["I", "3b", 0, 0, 0.5], ["I", "6c", 0, 0, 0.1057], ["I", "6c", 0, 0, 0.303]], "relaxed_in": "r²SCAN+rVV10", "starting_structure": "a calculated one, made by putting other elements into a structure from the Materials Project or the Crystallography Open Database and relaxing it with the learned potential PET-OMat"}, "values": {"mean_charges_e": {"Na": 0.87, "Tl": 0.59, "I": -0.76}, "charges_of_unlike_sites_e": {"I1": -0.87, "I2": -0.73, "I3": -0.73}, "mean_basin_volumes_Å3": {"Na": 10.3, "Tl": 33.3, "I": 53.2}}, "ground_state": {"method": "r²SCAN+rVV10", "program": "our DFT code", "energy_above_hull_meV_per_atom": 15, "magnetic_order": "none"}, "run_times": {"this_property": ["Our DFT code, r²SCAN+rVV10 single point with Bader charges (10 atoms, 128 k-points): 32 s on 4 vCPUs (Intel Xeon)."]}}